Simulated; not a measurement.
{"property": "adsorption energy", "adsorbate": "ZrBr4", "adsorbate_name": "zirconium tetrabromide", "adsorbate_formula": "Br4Zr", "surface": "bare Cu(111)", "series": ["Adsorption of compounds of Zr on bare Cu(111), changing the ligands", "Adsorption of the compounds MBr4 on bare Cu(111), changing the central atom M", "Adsorption of ZrBr4 on the metals, nitrides and oxides that meet in selective deposition, changing the surface"], "definition": "The energy of the slab with one adsorbate, less those of the relaxed clean slab and the free adsorbate, so that a negative one means binding. It has no zero-point, thermal or spin–orbit term.", "method": "Plane-wave PAW DFT, with a dipole correction and Gaussian smearing of 0.2 eV, extrapolated to none. r²SCAN+rVV10 relaxed the slabs at a cutoff of 570 eV with a shifted 2×2 mesh, and their energies are single points with a shifted 4×4 mesh. rev-vdW-DF2 and vdW-DF2 each relaxed the lowest structure and its references again, with no search of its own (so a looser form may be lower in it) and with the slab scaled to its own lattice, at 510 eV (570 for vdW-DF2). The free adsorbate is in a box, at Γ with 0.01 eV of smearing. The DFT code's cutoffs are the middle of a smooth edge, and its single points have its search for lower electronic states. The slab's runs have no spin.", "slab": "The slab was cut from the bulk crystal, with 4 atomic layers. The lowest 2 are held at the bulk's places. Its cell has 64 Cu, and one adsorbate on one side, which is 1.14 per nm².", "search": "The learned potential PET-MAD with D3 and another learned potential proposed poses from 208 starts and 48 further moves. DFT took a few steps in 10 trials, and went on to relax 4. The search was for the whole molecule, and didn't look for its reactions, whose products may lie much lower. Starts were put in contact, so a barrier may lie between the gas and a structure here.", "known_errors": "Against 16 measured energies of NH₃ and small organic molecules on Cu, Ag, Au and Pt, r²SCAN+rVV10 failed our check. It missed them by 0.22 eV on average (31% of their mean), always binding too strongly, and changes between like cases by 0.22 eV (42%). The other methods' errors in the energies were 11% in rev-vdW-DF2, 34% in vdW-DF2 and 55% in RPBE (4 cases). None of those adsorbates had Br or Zr. Against the RPA on its own structures, on Cu, Ru, Mo and TiN, r²SCAN+rVV10 bound molecules more strongly by 0.42 eV on average (44%, in 38 cases), and atoms and radicals by 0.45 eV (12%, in 17). rev-vdW-DF2 did so by 21% and 13%. In 70 random cases, two searches that were at least as thorough as this one differed by over 0.05 eV in five (by up to 1.2 eV, or about 50%), and in a sixth only one of them found a minimum with the molecule whole. So a lower structure is missed in a few per cent or more. In 25 cases, 1.3 to 2 times the area moved the energy by 0.02 eV on average (1%), and 0.19 at most. On ten metallic faces two more held layers moved CO's and O's energies by 0.06 eV on average (2%), and by 0.13 at most.", "adsorption_energy_eV": {"r²SCAN+rVV10": -1.98, "rev-vdW-DF2": -1.44, "vdW-DF2": -0.4}, "agreement": "The 3 functionals agree on the sign. They span 1.58 eV, or 80% of r²SCAN+rVV10's value.", "log10_of_the_desorption_rate_per_s": {"about": "Only an estimate, which takes the binding energy for the barrier. Its prefactor of 1e16 per second is assumed, and could be off by two or three powers of ten. Each 0.1 eV of error in the energy is about another, and r²SCAN+rVV10 mostly binds too strongly, so the true rate is probably higher, and may lie outside the range. A reaction may come first.", "150 °C": {"r²SCAN+rVV10": -8, "range_over_the_functionals": [-8, 11]}, "300 °C": {"r²SCAN+rVV10": -1, "range_over_the_functionals": [-1, 12]}}, "in_r²SCAN+rVV10": {"geometry": {"about": "A bond here is a distance within 0.4 Å of the sum of two covalent radii, or 0.3 Å with H.", "binding": "Its Zr is bonded to 3 Cu of the surface; 2 of its Br are each bonded to 1 Cu of the surface; 2 of its Br are each bonded to 2 Cu of the surface.", "bonds_to_the_surface": {"adsorbate Zr (which had bonds to 4 Br) to surface Cu": {"ang": [2.42, 3.23, 3.23], "bond_index_ICOBI": [0.59, 0.12, 0.12]}, "adsorbate Br (which had bonds to 1 Zr) to surface Cu": {"ang": [2.58, 2.58, 2.78, 2.79, 2.79, 2.8], "bond_index_ICOBI": [0.13, 0.13, 0.08, 0.08, 0.08, 0.07]}}, "height_of_its_lowest_Zr_over_the_outermost_Cu_ang": 2.17, "its_most_changed_bonds_free_and_adsorbed_ang": {"Br–Zr": [[2.468, 2.666], [2.469, 2.66], [2.468, 2.63], [2.468, 2.628]]}, "largest_move_in_the_slab_but_for_H_ang": {"Cu": 0.24}, "shortest_distance_to_its_periodic_images_ang": 4.93}, "parts_of_the_energy_eV": {"straining_the_slab": 0.26, "straining_the_adsorbate": 2.47, "between_its_periodic_images_without_the_slab": -0.01, "joining_the_two_in_those_shapes": -4.7}, "rVV10's_term_within_the_whole_eV": -0.87, "bader_charges_e": {"net_on_the_adsorbate's_atoms": -0.32, "at_its_closest_bonds_before_and_after": {"adsorbate Zr (which had bonds to 4 Br)": [2.18, 1.93], "adsorbate Br (which had bonds to 1 Zr)": [-0.55, -0.56], "surface Cu": [-0.03, -0.4]}}, "dipole_of_the_free_adsorbate_debye": 0.0, "work_function_clean_and_covered_eV": [4.93, 4.75], "d_band_centre_of_the_clean_site_from_the_fermi_level_eV": {"Cu": -2.6}, "vibrations": {"about": "Harmonic and unscaled. The slab is fixed but for atoms bonded to the adsorbate (unless 6.5 or more times as heavy as their partner), so some modes are partly the slab's. The zero-point change is with all of it fixed. The adsorbed list has only modes with over 12% of their kinetic energy on the adsorbate, so it may lack the Cu–Zr and Br–Cu stretching against the surface, in which mostly the slab's lighter atom moves. Modes against the surface are rough, and those under 100 cm⁻¹ aren't listed.", "free_per_cm": [317, 316, 316, 228], "adsorbed_per_cm": [283, 227, 216, 206, 199, 187, 180, 151, 130, 127], "change_of_zero_point_energy_on_adsorption_eV": 0.0}, "other_relaxed_structures": [{"binding": "Its Zr is bonded to 4 Cu of the surface; 4 of its Br are each bonded to 1 Cu of the surface.", "closest_bonds": ["adsorbate Zr (which had bonds to 4 Br) to surface Cu, 2.42 Å", "adsorbate Br (which had bonds to 1 Zr) to surface Cu, 2.59 Å"], "energy_from_the_same_zero_eV": -1.96}], "structure": {"about": "In Å, from the slab's nearest atom, with z along the outward normal.", "cell_ang": [[10.07, 0.0, 0.0], [-5.035, 8.721, 0.0], [0.0, 0.0, 27.0]], "adsorbate": ["Zr 0.01 -0.01 2.42", "Br 1.31 2.21 2.97", "Br -1.27 -2.24 2.96", "Br -2.27 1.31 2.75", "Br 2.30 -1.35 2.72"], "nearest_atoms_of_the_slab": ["Cu 0.00 0.00 0.00", "Cu -1.25 -2.17 0.39", "Cu 1.26 2.17 0.39", "Cu 1.27 -2.19 0.28", "Cu -1.28 2.18 0.29", "Cu -2.53 0.02 0.29", "Cu 2.53 0.00 0.27", "Cu 3.80 -2.19 0.25", "Cu -3.80 2.20 0.24", "Cu -2.52 -4.36 0.23", "Cu 0.00 -4.37 0.24", "Cu 3.78 2.18 0.24", "Cu -3.78 -2.19 0.24", "Cu 0.00 4.37 0.24"]}}, "as_the_other_functionals_relaxed_it": {"rev-vdW-DF2": {"lattice_longer_by_percent": 1.3, "bond_from_its_Zr_to_Cu_ang": 2.45}, "vdW-DF2": {"lattice_longer_by_percent": 5.4, "binding": "Its Zr is bonded to 1 Cu of the surface; 2 of its Br are each bonded to 1 Cu of the surface.", "bond_from_its_Zr_to_Cu_ang": 2.7}}, "orbital_levels_from_the_vacuum_eV": {"about": "An empty level within 1.2 eV of the vacuum is left out.", "r²SCAN+rVV10": {"free_adsorbate": {"highest_filled": -7.95, "lowest_empty": -3.45}}}, "runs_below": "They are those on the slab with its adsorbate, and any that ran out of memory. The references' had like inputs, and are left out with their warnings. The first steps were stopped after six on purpose, which the DFT code can call a failure.", "run_times": ["relaxations with a learned potential, and not DFT (69 atoms): 27 s on one shared H100.", "search for poses with the learned potential PET-MAD-S 1.6.0 and D3 (69 atoms): 641 s on 16 vCPUs (Intel Xeon).", "r²SCAN+rVV10 first steps from several poses in the DFT code, 3 runs (69 atoms): 247 to 864 s each on 8 vCPUs (AMD EPYC).", "r²SCAN+rVV10 relaxation, 3 runs (69 atoms): 111 to 281 s each on 8 vCPUs (AMD EPYC).", "r²SCAN+rVV10 forces at displaced structures, for vibrations, in the DFT code (69 atoms): 3,342 s on 8 vCPUs (AMD EPYC).", "r²SCAN+rVV10 single point, 2 runs (69 atoms): 431 to 768 s each on 16 vCPUs (AMD EPYC).", "rev-vdW-DF2 relaxation (69 atoms): 196 s on 8 vCPUs (AMD EPYC).", "rev-vdW-DF2 single point (69 atoms): 70 s on 16 vCPUs (AMD EPYC).", "vdW-DF2 relaxation (69 atoms): 420 s on 8 vCPUs (AMD EPYC).", "vdW-DF2 single point (69 atoms): 100 s on 16 vCPUs (AMD EPYC)."]}